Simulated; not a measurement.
{"formula": "Cs3AuCl2", "space_group": "Immm", "property": "refractive index and optical absorption", "method": {"name": "r²SCAN+rVV10 by independent particles, moved to HSE06's gap, without excitons, local fields, phonons or spin–orbit coupling", "program": "dft", "known_error": "In our tests on 54 crystals with direct gaps over 1.2 eV, it missed the refractive index measured below the gap by 3% on average, while Abbe numbers were about a quarter too high, and absorption near the edge was often only half the measured."}, "notes": ["If p, d or f levels of Au form a band edge, spin–orbit coupling mixes them, which can shrink the spread between polarisations.", "The onsets share the error of HSE06's gap. In our tests on 150 semiconductors to which it gave 1 to 4 eV, HSE06 missed the measured gap by 0.3 eV on average, and was up to about 1 eV too narrow in ionic ones.", "Coordinates of k are in the reciprocal axes of the conventional cell.", "The remaining notes are on the crystal's structure and ground state.", "In our tests on compounds of Rh, Ir, Pd, Pt or Au with oxygen or a halogen, the gap in r²SCAN+rVV10 was typically 30 to 50% narrower than HSE06's, which may itself be too wide.", "With spin–orbit coupling a gap in r²SCAN+rVV10 is usually too narrow, so it needn't be nearer the real one than the gap without."], "caution": "Some of these results are doubtful; see the notes after them.", "structure": {"cell": {"a": 4.922, "b": 6.987, "c": 14.907}, "sites": [["Cs", "2a", 0, 0, 0], ["Cs", "4i", 0, 0, 0.3263], ["Au", "2d", 0.5, 0, 0.5], ["Cl", "4j", 0.5, 0, 0.1649]], "relaxed_in": "r²SCAN+rVV10", "starting_structure": "a calculated one from the Alexandria database"}, "values": {"refractive_index_at_long_wavelengths": 1.79, "electronic_permittivity": 3.19, "refractive_index_at_589_nm": 1.85, "refractive_index_at_589_nm_by_polarisation": {"along a": 1.85, "along b": 1.87, "along c": 1.84}, "birefringence_at_long_wavelengths": 0.022, "birefringence_at_589_nm": 0.034, "abbe_number": 15, "onset_of_direct_absorption_at_1_per_μm_eV": 3.73, "onset_above_band_gap_eV": 0.0, "onset_of_direct_absorption_at_10_per_μm_eV": 4.06, "direct_absorption_at_589_nm_per_μm": 0, "efficiency_of_an_ideal_solar_cell_0.5_μm_thick_by_direct_absorption_percent": 0.5}, "ground_state": {"method": "r²SCAN+rVV10", "program": "dft", "energy_above_hull_meV_per_atom": 65, "magnetic_order": "none"}, "notes_on_the_results": {"notes": ["Every transition is moved up by 0.31 eV, which makes the least direct gap 3.73 eV, as in HSE06. That is also its band gap.", "The transition across r²SCAN+rVV10's least direct gap, at the zone-boundary point k = (0.5, 0.5, 0), is allowed: its Kane energy 2|p|²/m is 1.47 eV, as a mean over polarisations (4.4 along a, 0.00 along b and 0.00 along c).", "Some polarisation reaches 1 per μm at 3.73 eV, and at 4.05 eV all of them do, a spread of 0.32 eV. By axis, it is first reached at 3.73 eV along a, 4.01 eV along b and 4.05 eV along c.", "Up to 11 eV, the mean ε₂, smoothed by 0.1 eV, has peaks of 3.8 at 4.3 eV, 2.5 at 5.5 eV, 2.1 at 8.5 eV and 1.9 at 9.5 eV.", "Spin–orbit coupling, which is left out, narrows the least direct gap by 0.09 eV, and may move the onsets by as much."]}, "run_times": {"this_property": ["HSE06 single point with band energies (6 atoms, 32 k-points, bands at 3 k-points): 13 s on 16 vCPUs (Intel Xeon).", "r²SCAN+rVV10 single point with independent-particle optics (6 atoms, 64 k-points, 32-point k-mesh for the optics, 73 bands, k·p interpolation between the k-points): 35 s on 4 vCPUs (Intel Xeon).", "r²SCAN+rVV10 single point with independent-particle optics (6 atoms, 64 k-points, 1 k-point for the optics, 17 empty bands): 29 s on 4 vCPUs (Intel Xeon).", "Together these used 7.7 vCPU-minutes."]}}